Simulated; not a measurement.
{"formula": "Sc10Sn3Sb3", "space_group": "P-62m", "property": "Mössbauer parameters", "of": {"nucleus": "121Sb"}, "method": {"name": "r²SCAN", "program": "dft", "known_error": "In our tests its isomer shifts missed 16 measured ones by 0.5 mm/s on average, and its quadrupole couplings missed 83 measured ones of various elements, three of them Sb's, by 10% in the median."}, "notes": ["The parameters are for atoms at rest. Velocities are for the γ ray of 37.13 keV. The coupling is eQVzz, for the ground level's tabulated quadrupole moment Q of −543 mb (Stone, IAEA, INDC(NDS)-0833, 2021).", "The hyperfine field rests on the calculated magnetic order, leaves out its orbital and dipolar parts, and isn't given as a value. At Sb in Pd₂MnSb it was 15% too large (Phys. Rev. C 13, OSTI 7362589).", "The isomer shift is against InSb, from the density at the nucleus by a straight line that is fitted to the measured shifts of 16 sites. In our tests that line put InSb itself at +0.47 mm/s, and not at zero. How well it ranks similar crystals hasn't been tested.", "Spin–orbit coupling is left out, which can move the gradients at and beside Sn and Sb. In our tests it moved some heavy elements' by next to nothing, and Bi's in Bi₂Se₃ by over half.", "The gradients are those of the magnetic state, whose order, uneven filling of the orbitals or slight distortion can give a site a gradient or an asymmetry that the structure's symmetry forbids."], "caution": "The crystal's structure or ground state is in some doubt; see the notes after the results.", "values": {"sites": {"Sb": {"isomer_shift_mm_per_s": 1.62, "quadrupole_coupling_mm_per_s": -4.24, "Vzz_1e21_V_per_m2": 9.67, "asymmetry": 0.2, "Vzz_axis": "along c", "contact_hyperfine_field_T": null}}}, "structure": {"cell": {"a": 8.441, "c": 5.992}, "sites": [["Sc", "3f", 0.2404, 0, 0], ["Sc", "3g", 0.759, 0, 0.5], ["Sc", "4h", "1/3", "2/3", 0.25], ["Sn", "3f", 0.6097, 0, 0], ["Sb", "3g", 0.3898, 0, 0.5]], "relaxed_in": "r²SCAN", "starting_structure": "a calculated one from the Alexandria database"}, "ground_state": {"method": "r²SCAN", "program": "dft", "energy_above_hull_meV_per_atom": 2, "magnetic_order": "antiferromagnetic"}, "notes_on_the_results": {"notes": ["At Sb the calculation gives a contact hyperfine field of zero.", "By Löwdin's projections, Sb's valence shell holds 1.55 s and 3.99 p electrons, of which the p orbital along the axis of Vzz holds 1.28 electrons, and the two across it 1.36 each on average. These counts move charge from anions to cations, so they compare only between sites with like neighbours, and to about 0.03 electron. In our tests an imbalance of under 0.2 electron followed the gradient poorly. In a few test crystals an s electron was worth about −19 mm/s of shift, and a p electron +1.", "The remaining notes are on the crystal's structure and ground state.", "DFT often gives a metal weak moments that the real one lacks, so this one's may not be real."]}, "run_times": {"this_property": ["r²SCAN single point with electric field gradients, 2 runs (16 atoms, spin-polarised): 85 s (324 k-points) and 1.9 min (704 k-points) on 16 vCPUs (AMD EPYC).", "r²SCAN single point (16 atoms, 324 k-points, spin-polarised): 2.1 min on 16 vCPUs (AMD EPYC).", "Together these used 87 vCPU-minutes."]}}